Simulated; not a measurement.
{"formula": "IrIn3", "space_group": "Pnma", "property": "surface energy and work function", "of": {"face": "(0 1 1)", "termination": "In, with In at 0.10 Å and Ir at 0.65 Å beneath it as cut"}, "method": {"name": "r²SCAN on a slab", "program": "dft", "known_error": "In our r²SCAN tests, work functions were 0.2 eV too low on average and up to 0.7 (37 faces of 16 crystals), and five elements' mean surface energies within 21% of measurement; compounds' are untested."}, "notes": ["The surface stress is rough: in our test on one face of a metal, it went from 0.8 to 1.9 N/m with the mesh and the thickness.", "The cut breaks 29.6 In–In (3.05 to 3.59 Å) and 10.8 Ir–In (2.77 Å) bonds per nm², for the two new faces together.", "The slab is bare and stoichiometric. A learned potential (PET-OMat) chose its cut and starting positions, from which r²SCAN relaxed it. A reconstruction may have been missed, and no other thickness was tried.", "The values leave out spin–orbit coupling."], "structure": {"cell": {"a": 7.494, "b": 8.349, "c": 5.345}, "sites": [["Ir", "4c", 0.1281, 0.25, 0.0625], ["In", "4c", 0.4913, 0.25, 0.918], ["In", "8d", 0.1687, 0.5537, 0.8634]], "relaxed_in": "r²SCAN", "starting_structure": "a calculated one from the Materials Project", "slab": {"atoms": 48, "thickness_A": 13.5, "surface_cell": {"a": 7.49, "b": 9.91, "gamma": 90.0}}}, "values": {"surface_energy_J_per_m2": 0.75, "work_function_eV": 4.19, "tensile_surface_stress_averaged_over_directions_N_per_m": 1.1, "outer_atoms_move_out_from_slab_middle_A": {"In": 0.0}}, "ground_state": {"method": "r²SCAN", "program": "dft", "energy_above_hull_meV_per_atom": 0, "magnetic_order": "none"}, "notes_on_the_results": {"notes": ["Another cut of this face gives 0.89 J/m²."]}, "run_times": {"this_property": ["The learned potential PET-OMat, first guess at the structure, which DFT may not use (16 atoms): 6 s on 4 vCPUs (AMD EPYC).", "The learned potential PET-OMat, screening and relaxations of candidate slabs, 3 runs (at most 112 atoms): from 61 s (1 face) to 4.0 min (13 faces) on 16 vCPUs (Intel Xeon), summing to 6.0 min.", "r²SCAN relaxation in a fixed cell, 4 runs (cell with vacuum): from 34 s (32 atoms, 35 k-points, 5 steps) to 86 s (48 atoms, 20 k-points, 6 steps) on 16 vCPUs (AMD EPYC), summing to 3.9 min.", "r²SCAN single point, 7 runs: from 22 s (16 atoms, 693 k-points) to 3.7 min (48 atoms, 48 k-points, cell with vacuum) on 16 vCPUs, summing to 8.2 min.", "Together these used 4.9 vCPU-hours.", "These runs were for 4 cuts of its faces together."]}}